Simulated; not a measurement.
{"formula": "BaInSi", "space_group": "Imma", "property": "electric field gradients and quadrupole couplings", "method": {"name": "r²SCAN", "program": "dft", "known_error": "In our tests on 74 crystals, 83 quadrupole couplings of various elements lay typically 10% from the measured ones, and within 25% four times in five, though small ones can be far off."}, "notes": ["The gradients are for atoms at rest. Vzz is the tensor's principal value of largest size. A coupling is the size of eQVzz/h, for the isotope's tabulated quadrupole moment Q (Stone, IAEA, INDC(NDS)-0833, 2021).", "Spin–orbit coupling is left out, which can move the gradients at and beside In. In our tests it moved some heavy elements' by next to nothing, and Bi's in Bi₂Se₃ by over half."], "caution": "Some of these results are doubtful; see the notes after them.", "values": {"sites": {"Ba": {"Vzz_1e21_V_per_m2": -4.04, "asymmetry": 0.15, "isotope": "137Ba", "quadrupole_coupling_size_MHz": 23.1, "highest_NQR_line_MHz": 11.6}, "In": {"Vzz_1e21_V_per_m2": 6.42, "asymmetry": 0.49, "Vzz_axis": "along a", "isotope": "115In", "quadrupole_coupling_size_MHz": 120, "highest_NQR_line_MHz": 19.6}, "Si": {"Vzz_1e21_V_per_m2": -3.44, "asymmetry": 0.15}}}, "structure": {"cell": {"a": 4.092, "b": 5.27, "c": 16.13}, "sites": [["Ba", "4e", 0, 0.25, 0.1413], ["In", "4e", 0, 0.25, 0.5436], ["Si", "4e", 0, 0.25, 0.71]], "relaxed_in": "r²SCAN", "starting_structure": "a calculated one from the Alexandria database"}, "ground_state": {"method": "r²SCAN", "program": "dft", "energy_above_hull_meV_per_atom": 53, "magnetic_order": "none"}, "notes_on_the_results": {"notes": ["By Löwdin's projections, In's p orbital along the axis of Vzz holds 0.67 electrons, and the two across it 0.68 each on average. These counts move charge from anions to cations, so they compare only between sites with like neighbours, and to about 0.03 electron. In our tests an imbalance of under 0.2 electron followed the gradient poorly.", "At Ba and Si, a coarser mesh of k-points may change the gradient by up to a quarter, or by 0.04 × 10²¹ V/m² where it is small."]}, "run_times": {"this_property": ["r²SCAN single point with electric field gradients (6 atoms, 2,304 k-points): 9 s on 16 vCPUs (AMD EPYC).", "r²SCAN single point with electric field gradients (6 atoms, 1,024 k-points): 19 s on 4 vCPUs (AMD EPYC).", "r²SCAN single point (6 atoms, 480 k-points): 13 s on 4 vCPUs (AMD EPYC).", "Together these used 4.5 vCPU-minutes."]}}